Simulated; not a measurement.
{"formula": "Ba3NiTa2O9", "space_group": "P-3m1", "property": "surface energy and band edges", "of": {"face": "(0 0 0 1)", "termination": "half a plane of Ni, with Ba at 1.14 Å beneath it as cut"}, "method": {"name": "r²SCAN+U (U = 2.4 eV on Ni) on a slab, with HSE06 for the band edges that are marked so", "program": "dft", "known_error": "Magnets with a gap are untested, and on ten faces of other crystals ionisation energies were on average 0.8 eV too low in r²SCAN and 0.4 eV off in HSE06, and up to 1.7 and 1.1 too low. No slab in those tests had a U."}, "notes": ["The slab was started in the crystal's magnetic order, and no other was tried at the face.", "The band edges are the crystal's own, and leave out the face's states in the gap.", "The moments are sizes, for each element's outermost atoms, however deep those lie. Each is within a sphere whose radius is about 0.4 of its atom's shortest bond, so a change in that bond at the face changes the value by that alone.", "The cut leaves half of one plane on each side, and a face that ends in a whole plane can have very different values.", "The cut breaks 20.9 Ba–O (2.88 Å) and 10.4 Ni–O (2.11 Å) bonds per nm², for the two new faces together.", "With a U, the d or f electrons at a face may have several states, and no other was sought.", "The slab is bare and stoichiometric. A learned potential (PET-OMat) chose its cut and starting positions, from which r²SCAN+U relaxed it, with its middle held. A reconstruction may have been missed.", "The values leave out spin–orbit coupling.", "The remaining notes are on the crystal's structure and ground state.", "In our tests on oxides of divalent Mn or Ni, the gap in r²SCAN with a U was mostly too narrow, by up to 1.8 eV.", "r²SCAN+U can choose the wrong magnetic order, or give one to a crystal that really has none."], "structure": {"cell": {"a": 5.764, "c": 7.091}, "sites": [["Ba", "1a", 0, 0, 0], ["Ba", "2d", "1/3", "2/3", 0.3387], ["Ni", "1b", 0, 0, 0.5], ["Ta", "2d", "1/3", "2/3", 0.8233], ["O", "3e", 0.5, 0, 0], ["O", "6i", 0.1715, 0.8285, 0.6751]], "relaxed_in": "r²SCAN+U (U = 2.4 eV on Ni)", "starting_structure": "a measured one from the Crystallography Open Database", "slab": {"atoms": 90, "thickness_A": 21.3, "surface_cell": {"a": 5.76, "b": 9.98, "gamma": 90.0}}}, "values": {"surface_energy_J_per_m2": 1.11, "ionisation_energy_eV": 4.64, "electron_affinity_eV": 0.66, "ionisation_energy_hse06_eV": 5.28, "electron_affinity_hse06_eV": 0.32, "gap_at_face_eV": 2.75, "empty_surface_states_below_conduction_bottom_eV": 1.23, "tensile_surface_stress_averaged_over_directions_N_per_m": -1.3, "outer_atoms_move_out_from_slab_middle_A": {"Ni": -0.58}, "moment_within_spheres_of_topmost_atoms_μB": {"Ni": 1.51}, "their_moment_within_spheres_in_the_crystal_μB": {"Ni": 1.74}}, "ground_state": {"method": "r²SCAN+U", "program": "dft", "energy_above_hull_meV_per_atom": 0, "magnetic_order": "antiferromagnetic"}, "run_times": {"this_property": ["The learned potential PET-OMat, first guess at the structure, which DFT may not use (30 atoms): 12 s on 4 vCPUs (AMD EPYC).", "The learned potential PET-OMat, screening and relaxations of candidate slabs, 4 runs: from 1.7 min (at most 96 atoms, 1 face) to 4.9 min (at most 200 atoms, 4 faces) on 16 vCPUs, summing to 11 min.", "r²SCAN+U relaxation in a fixed cell (60 atoms, 6 k-points, spin-polarised, cell with vacuum, 6 steps): 8 s on one H100 GPU.", "r²SCAN+U single point, 3 runs (spin-polarised): from 43 s (30 atoms, 40 k-points) to 3.3 min (60 atoms, 8 k-points, cell with vacuum) on 4 vCPUs (Intel Xeon), summing to 5.1 min.", "r²SCAN+U single point (30 atoms, 48 k-points, spin-polarised): 14 s on 16 vCPUs (AMD EPYC).", "r²SCAN+U relaxation in a fixed cell, 5 runs (spin-polarised, cell with vacuum): from 83 s (60 atoms, 6 k-points, 6 steps) to 5.3 min (150 atoms, 4 k-points, 7 steps) on 16 vCPUs (AMD EPYC), summing to 14 min.", "r²SCAN+U single point, 10 runs (spin-polarised): from 31 s (60 atoms, 3 k-points, cell with vacuum) to 8.3 min (150 atoms, 6 k-points, cell with vacuum) on 16 vCPUs, summing to 34 min.", "r²SCAN+U single point (150 atoms, 30 k-points, spin-polarised, cell with vacuum): 35 min on 32 vCPUs (AMD EPYC).", "r²SCAN+U single point with band energies, 5 runs (spin-polarised): from 11 s (30 atoms, 18 k-points, bands at 1 k-point) to 15 min (150 atoms, 6 k-points, bands at 14 k-points, cell with vacuum) on 16 vCPUs (AMD EPYC), summing to 25 min.", "HSE06 single point with band energies (30 atoms, 18 k-points, bands at 4 k-points, spin-polarised): 49 s on 16 vCPUs (AMD EPYC).", "HSE06 single point, 3 runs (spin-polarised, cell with vacuum): from 3.4 min (60 atoms, 3 k-points) to 9.4 min (90 atoms, 4 k-points) on 16 vCPUs (AMD EPYC), summing to 17 min.", "Together these used 46 vCPU-hours and 8 s of an H100.", "These runs were for 3 cuts of its faces together."]}}